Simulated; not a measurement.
{"formula": "CsFeIO6", "space_group": "P312", "property": "altermagnetism and spin splitting", "method": {"name": "r²SCAN", "program": "dft", "known_error": "Its classing of a given order agreed with a second analysis for all 137 antiferromagnets in our tests, so it is as sure as the calculated order and structure."}, "notes": ["The values leave out spin–orbit coupling.", "The remaining notes are on the crystal's structure and ground state.", "r²SCAN can choose the wrong magnetic order, or give one to a crystal that really has none."], "caution": "The crystal's structure or ground state is in some doubt; see the notes after the results.", "values": {"is_altermagnet": false, "largest_spin_moment_within_a_sphere_μB": 3.12}, "structure": {"cell": {"a": 5.064, "c": 6.829}, "sites": [["Cs", "1a", 0, 0, 0], ["Fe", "1d", "1/3", "2/3", 0.5], ["I", "1f", "2/3", "1/3", 0.5], ["O", "6l", 0.3882, 0.0021, 0.6571]], "relaxed_in": "r²SCAN", "starting_structure": "a calculated one from the Alexandria database"}, "ground_state": {"method": "r²SCAN", "program": "dft", "energy_above_hull_meV_per_atom": 39, "magnetic_order": "antiferromagnetic"}, "notes_on_the_results": {"notes": ["In the calculated order, spins are opposed in 1/3 of the Fe–Fe pairs at 5.06 Å and in none at 6.83 Å. The real crystal's pattern can be another.", "It isn't an altermagnet, since a translation takes one spin's atoms to the other's, which makes the two spins' bands the same at every k-point. None of the orders that were searched is one.", "The remaining notes are on the crystal's structure and ground state.", "In its magnetic order, a distortion strains the crystal by up to 1.0% and shifts atoms by up to 0.08 Å, which is averaged out in the structure that is given.", "The ground state's band edges weren't searched for again with spin–orbit coupling, so its gap with that may be too wide.", "Without a U, the gap in r²SCAN of a compound with moments on an open d shell can be several times too narrow."]}}